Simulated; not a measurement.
{"formula": "Cs2VH4F10", "space_group": "P2_1/c", "property": "electric field gradients and quadrupole couplings", "method": {"name": "r²SCAN+U (U = 1 eV on V)", "program": "dft", "known_error": "In our tests on 74 crystals, none a known magnet or with a U, 83 quadrupole couplings lay typically 10% from the measured ones, but small ones can be far off, and in four salts with nearly degenerate d orbitals Fe's Mössbauer splittings were mostly 1.6 to 3 times too large."}, "notes": ["The gradients are for atoms at rest. Vzz is the tensor's principal value of largest size. A coupling is the size of eQVzz/h, for the isotope's tabulated quadrupole moment Q (Stone, IAEA, INDC(NDS)-0833, 2021). A site's number counts its element's sites in the structure's order.", "The gradients are those of the magnetic state, whose order, uneven filling of the orbitals or slight distortion can give a site a gradient or an asymmetry that the structure's symmetry forbids. Where it makes a site's atoms differ, the largest is given. An NQR line leaves out the hyperfine field of that order, which would split it.", "Our tests had no ²H.", "The remaining notes are on the crystal's structure and ground state.", "In our tests on five chlorides and bromides, the gap in r²SCAN with a U was up to 1.5 eV too narrow. We have tested no fluoride, whose gap may be several eV too narrow.", "r²SCAN+U can choose the wrong magnetic order, or give one to a crystal that really has none.", "A U can give moments to a compound with one d electron that really has none, as it does the metal SrVO₃, and VO₂, whose ions really pair."], "caution": "The crystal's structure or ground state is in some doubt; see the notes after the results.", "structure": {"cell": {"a": 7.626, "b": 7.054, "c": 10.404, "beta": 116.34}, "sites": [["Cs", "4e", 0.3618, 0.2188, 0.8336], ["V", "2a", 0, 0, 0], ["H", "4e", 0.1765, 0.5989, 1.0017], ["H", "4e", 0.2221, 0.7049, 0.7695], ["F", "4e", 0.0252, 0.7497, 0.4485], ["F", "4e", 0.051, 0.5809, 0.6861], ["F", "4e", 0.257, 0.0365, 0.0599], ["F", "4e", 0.2811, 0.5073, 0.0362], ["F", "4e", 0.3422, 0.7253, 0.3202]], "relaxed_in": "r²SCAN+U (U = 1 eV on V)", "starting_structure": "a guess, made by putting other elements into another crystal's structure, and relaxing or resizing it with learned potentials"}, "values": {"sites": {"Cs": {"Vzz_1e21_V_per_m2": 2.88, "asymmetry": 0.64, "isotope": "133Cs", "quadrupole_coupling_size_MHz": 0.239, "highest_NQR_line_MHz": 0.049}, "V": {"Vzz_1e21_V_per_m2": 7.32, "asymmetry": 0.13, "Vzz_axis": "towards a neighbouring F", "isotope": "51V", "quadrupole_coupling_size_MHz": 9.2, "highest_NQR_line_MHz": 1.97}, "H1": {"Vzz_1e21_V_per_m2": 3.06, "asymmetry": 0.01, "isotope": "2H", "quadrupole_coupling_size_MHz": 0.212, "highest_NQR_line_MHz": 0.159}, "H2": {"Vzz_1e21_V_per_m2": 3.01, "asymmetry": 0.0, "isotope": "2H", "quadrupole_coupling_size_MHz": 0.208, "highest_NQR_line_MHz": 0.156}, "F1": {"Vzz_1e21_V_per_m2": 9.31, "asymmetry": 0.49}, "F2": {"Vzz_1e21_V_per_m2": 7.76, "asymmetry": 0.6}, "F3": {"Vzz_1e21_V_per_m2": 5.18, "asymmetry": 0.14}, "F4": {"Vzz_1e21_V_per_m2": 20.3, "asymmetry": 0.03}, "F5": {"Vzz_1e21_V_per_m2": 20.1, "asymmetry": 0.02}}}, "ground_state": {"method": "r²SCAN+U", "program": "dft", "energy_above_hull_meV_per_atom": 0, "magnetic_order": "ferromagnetic", "kind_of_order_is_decided_in_this_method": false}, "notes_on_the_results": {"notes": ["Among the atoms of V, Vzz lies along 2 different directions.", "By Löwdin's projections, V's d orbitals hold 2.91 electrons, and dxy + dx²−y² − (dxz + dyz)/2 − dz² is +0.65, with z along the axis of Vzz. These counts move charge from anions to cations, so they compare only between sites with like neighbours, and to about 0.03 electron. A positive imbalance makes Vzz more positive, but uneven p orbitals, which aren't counted, often outweigh it.", "The remaining notes are on the crystal's structure and ground state.", "The magnetic order is undecided, since the lowest states are too close to rank with confidence.", "The electrons with a U may settle in several states, and this is the lowest that a search found in this cell."]}, "run_times": {"this_property": ["r²SCAN+U single point with electric field gradients (34 atoms, 100 k-points, spin-polarised): 65 s on 16 vCPUs (Intel Xeon).", "r²SCAN+U single point (34 atoms, 100 k-points, spin-polarised): 84 s on 16 vCPUs (Intel Xeon).", "Together these used 40 vCPU-minutes."]}}